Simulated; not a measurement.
{"material": "TiAl(101) on Ti-ended TiB₂(0001) (aluminium diboride structure)", "family": "metal films on borides", "design": {"metal": "TiAl(101)", "substrate": "TiB2(0001):Ti"}, "interface": "TiAl(101) on Ti-ended TiB₂(0001) (aluminium diboride structure)", "metal_structure": "L1₀", "model": "A clean film on a clean face, at 0 K. It is strained to a common cell with at least six of its atoms to a layer, and never to a smaller one or a multiple of that, even where the two lattices match, so it usually meets the face at many different sites. The work of adhesion is the work to part them, or twice the metal's surface energy if that is less. The contact angle follows from it by the Young–Dupré equation.", "method": "r²SCAN+rVV10 with PAW at 450 eV, in the DFT code. The learned potential PET-MAD searched for the face's reconstruction and the film's placing, and DFT relaxed the lowest that it found, with the ceramic's lower half held and the film's outer layers rigid. There is no dipole correction. Each material's crystal and surface energy, and an insulator's band edges, were calculated once beforehand, and aren't among this design's timed runs.", "check_against_measurements": {"summary": "The work of adhesion was compared with published wetting, mostly read at second hand (Samsonov 1973, Passerone 2006 and 2007, and others). Nearly all is of liquid drops, whose works were divided by 0.78, the median ratio of the liquids' measured tensions to the calculated surface energies. On 18 pairs, changes were 1.21 J/m² off, against 1.36 for predicting none. All 18 were calculated to wet fully, though 13 were measured at over 90°, perhaps on oxidised faces. Each value is then twice the metal's surface energy, whatever the substrate. With one disputed pair, Cu on TiB₂, the method is no better than predicting no change. The height is unchecked. Those pairs are all on TiB₂, ZrB₂ and HfB₂, so the other borides are unchecked, as are films of Sb, Bi and compounds.", "properties": {"work of adhesion": {"bar": "missed, with an error in a change of 1.21 J/m² where at most 0.45 was allowed, and 55% of signs right where 80% were needed", "least_change_taken_as_resolved": "1.3 J/m²"}}}, "warnings": ["The film is perfectly ordered, and none of its elements is let gather at a face. Its contact angle is only formal."], "work_of_adhesion_J_per_m2": 4.09, "work_to_part_J_per_m2": 4.33, "work_to_part_before_sides_relax_J_per_m2": 4.38, "work_to_part_by_PET_MAD_J_per_m2": 3.91, "given_back_as_sides_relax_J_per_m2": {"film": 0.04, "ceramic": 0.02}, "contact_angle_degrees": 0, "metal_surface_energy_J_per_m2": 2.05, "ceramic_surface_energy_mean_of_both_faces_J_per_m2": 4.68, "first_layer_above_highest_ceramic_atom_angstrom": 2.4, "first_layer_to_nearest_ceramic_atom": {"Al–Ti": {"least_angstrom": 2.72, "mean_angstrom": 2.75, "film_atoms": 6, "film_atoms_near_the_least": 6, "near_means_within_angstrom": 0.35}, "Al–B": {"least_angstrom": 3.9, "mean_angstrom": 3.93, "film_atoms": 6, "film_atoms_near_the_least": 6, "near_means_within_angstrom": 0.35}, "Ti–Ti": {"least_angstrom": 2.6, "mean_angstrom": 2.7, "film_atoms": 6, "film_atoms_near_the_least": 6, "near_means_within_angstrom": 0.35}, "Ti–B": {"least_angstrom": 4.16, "mean_angstrom": 4.25, "film_atoms": 6, "film_atoms_near_the_least": 6, "near_means_within_angstrom": 0.35}}, "in_the_top_angstrom_of_a_cell_of_the_bare_face": "1 Ti", "area_angstrom2": 79.1, "film_principal_strains": [0.0212, -0.0672], "angle_as_laid_between_film_shortest_in_plane_bond_and_face_shortest_repeat_degrees": 30.0, "k_mesh": [5, 2, 1], "crystals": ["TiAl is indexed in P4/mmm, with a = 2.806 Å, c = 4.057 Å, as DFT relaxed it. It started from the Materials Project's entry mp-1953, which PET-MAD relaxed first."], "structure_relaxed_by_PET_MAD": {"cell_angstrom": [[4.534, 2.618, 0.0], [-7.556, 13.088, 0.0], [0.0, 0.0, 28.379]], "elements": ["Ti", "Ti", "Ti", "Ti", "Ti", "Ti", "Ti", "Ti", "Ti", "Ti", "B", "B", "B", "B", "B", "B", "B", "B", "B", "B", "B", "B", "B", "B", "B", "B", "B", "B", "B", "B", "Ti", "Ti", "Ti", "Ti", "Ti", "Ti", "Ti", "Ti", "Ti", "Ti", "B", "B", "B", "B", "B", "B", "B", "B", "B", "B", "B", "B", "B", "B", "B", "B", "B", "B", "B", "B", "Ti", "Ti", "Ti", "Ti", "Ti", "Ti", "Ti", "Ti", "Ti", "Ti", "B", "B", "B", "B", "B", "B", "B", "B", "B", "B", "B", "B", "B", "B", "B", "B", "B", "B", "B", "B", "Ti", "Ti", "Ti", "Ti", "Ti", "Ti", "Al", "Al", "Al", "Al", "Al", "Al", "Ti", "Ti", "Ti", "Ti", "Ti", "Ti", "Al", "Al", "Al", "Al", "Al", "Al", "Ti", "Ti", "Ti", "Ti", "Ti", "Ti", "Al", "Al", "Al", "Al", "Al", "Al", "Ti", "Ti", "Ti", "Ti", "Ti", "Ti", "Al", "Al", "Al", "Al", "Al", "Al"], "positions_angstrom": [[-6.015, 10.42, 13.4], [-4.525, 13.076, 13.476], [-4.512, 7.818, 13.428], [-3.037, 10.499, 13.436], [-3.024, 5.243, 13.491], [-1.542, 7.909, 13.385], [-1.548, 2.685, 13.474], [0.001, 5.24, 13.434], [-7.553, 13.088, 13.438], [1.551, 2.552, 13.494], [-1.509, 11.336, 11.854], [-4.53, 11.345, 11.856], [0.005, 8.729, 11.854], [-3.029, 8.734, 11.85], [1.505, 6.115, 11.884], [-1.514, 6.114, 11.877], [3.023, 3.496, 11.896], [0.005, 3.491, 11.896], [-3.02, 13.958, 11.879], [1.513, 0.866, 11.887], [-4.528, 9.593, 11.855], [-3.026, 12.213, 11.857], [-3.027, 6.979, 11.855], [-1.514, 9.607, 11.851], [-1.512, 4.372, 11.885], [-0.002, 6.986, 11.877], [-0.004, 1.748, 11.896], [1.51, 4.359, 11.896], [-6.044, 12.212, 11.879], [3.029, 1.742, 11.887], [-6.046, 10.472, 10.265], [-4.535, 13.091, 10.265], [-4.533, 7.853, 10.253], [-3.024, 10.473, 10.253], [-3.021, 5.234, 10.264], [-1.511, 7.853, 10.265], [-1.511, 2.619, 10.277], [0.001, 5.235, 10.269], [-0.001, 0.003, 10.27], [1.512, 2.619, 10.277], [-1.511, 11.343, 8.652], [-4.534, 11.343, 8.652], [0.0, 8.725, 8.652], [-3.022, 8.725, 8.652], [1.511, 6.108, 8.652], [-1.511, 6.108, 8.652], [3.022, 3.49, 8.652], [-0.0, 3.49, 8.652], [-3.022, 13.96, 8.652], [1.511, 0.872, 8.652], [-4.534, 9.598, 8.652], [-3.022, 12.216, 8.652], [-3.022, 6.98, 8.652], [-1.511, 9.598, 8.652], [-1.511, 4.363, 8.652], [0.0, 6.98, 8.652], [0.0, 1.745, 8.652], [1.511, 4.363, 8.652], [-6.045, 12.216, 8.652], [3.023, 1.745, 8.652], [-6.045, 10.47, 6.996], [-4.534, 13.088, 6.996], [-4.534, 7.853, 6.996], [-3.022, 10.47, 6.996], [-3.022, 5.235, 6.996], [-1.511, 7.853, 6.996], [-1.511, 2.618, 6.996], [-0.0, 5.235, 6.996], [0.0, 0.0, 6.996], [1.511, 2.618, 6.996], [-1.511, 11.343, 5.5], [-4.534, 11.343, 5.5], [0.0, 8.725, 5.5], [-3.022, 8.725, 5.5], [1.511, 6.108, 5.5], [-1.511, 6.108, 5.5], [3.022, 3.49, 5.5], [-0.0, 3.49, 5.5], [-3.022, 13.96, 5.5], [1.511, 0.872, 5.5], [-4.534, 9.598, 5.5], [-3.022, 12.215, 5.5], [-3.022, 6.98, 5.5], [-1.511, 9.598, 5.5], [-1.511, 4.363, 5.5], [0.0, 6.98, 5.5], [0.0, 1.745, 5.5], [1.511, 4.363, 5.5], [-6.045, 12.215, 5.5], [3.023, 1.745, 5.5], [-4.098, 17.586, 15.978], [-1.675, 13.393, 15.979], [-6.687, 22.074, 15.95], [-1.935, 19.074, 15.984], [0.664, 14.576, 15.951], [-4.362, 23.283, 15.974], [-1.726, 16.17, 15.806], [0.773, 11.776, 15.793], [-4.303, 20.473, 15.807], [-4.059, 14.821, 15.807], [-1.504, 10.463, 15.792], [-6.497, 19.206, 15.806], [-2.405, 14.659, 18.224], [0.112, 10.3, 18.208], [-4.915, 19.007, 18.224], [-0.136, 15.964, 18.217], [2.387, 11.596, 18.212], [-2.659, 20.334, 18.225], [-2.526, 17.492, 18.243], [-0.012, 13.13, 18.23], [-5.052, 21.85, 18.239], [-4.8, 16.178, 18.243], [-2.278, 11.821, 18.23], [-7.311, 20.546, 18.239], [-3.19, 16.021, 20.571], [-0.671, 11.658, 20.571], [-5.708, 20.384, 20.571], [-0.923, 17.33, 20.571], [1.596, 12.967, 20.571], [-3.442, 21.692, 20.571], [-3.315, 18.857, 20.571], [-0.797, 14.494, 20.571], [-5.834, 23.219, 20.571], [-5.582, 17.548, 20.571], [-3.064, 13.185, 20.571], [-8.101, 21.911, 20.571], [-4.005, 17.433, 22.879], [-1.486, 13.07, 22.879], [-6.524, 21.796, 22.879], [-1.738, 18.742, 22.879], [0.781, 14.379, 22.879], [-4.257, 23.104, 22.879], [-1.612, 15.906, 22.879], [0.907, 11.543, 22.879], [-4.131, 20.269, 22.879], [-3.879, 14.597, 22.879], [-1.36, 10.234, 22.879], [-6.398, 18.96, 22.879]]}, "structure_relaxed_by_DFT": {"cell_angstrom": [[4.534, 2.618, 0.0], [-7.556, 13.088, 0.0], [0.0, 0.0, 28.379]], "elements": ["Ti", "Ti", "Ti", "Ti", "Ti", "Ti", "Ti", "Ti", "Ti", "Ti", "B", "B", "B", "B", "B", "B", "B", "B", "B", "B", "B", "B", "B", "B", "B", "B", "B", "B", "B", "B", "Ti", "Ti", "Ti", "Ti", "Ti", "Ti", "Ti", "Ti", "Ti", "Ti", "B", "B", "B", "B", "B", "B", "B", "B", "B", "B", "B", "B", "B", "B", "B", "B", "B", "B", "B", "B", "Ti", "Ti", "Ti", "Ti", "Ti", "Ti", "Ti", "Ti", "Ti", "Ti", "B", "B", "B", "B", "B", "B", "B", "B", "B", "B", "B", "B", "B", "B", "B", "B", "B", "B", "B", "B", "Ti", "Ti", "Ti", "Ti", "Ti", "Ti", "Al", "Al", "Al", "Al", "Al", "Al", "Ti", "Ti", "Ti", "Ti", "Ti", "Ti", "Al", "Al", "Al", "Al", "Al", "Al", "Ti", "Ti", "Ti", "Ti", "Ti", "Ti", "Al", "Al", "Al", "Al", "Al", "Al", "Ti", "Ti", "Ti", "Ti", "Ti", "Ti", "Al", "Al", "Al", "Al", "Al", "Al"], "positions_angstrom": [[-6.037, 10.458, 13.397], [-4.526, 13.076, 13.437], [-4.515, 7.822, 13.435], [-3.038, 10.5, 13.452], [-3.02, 5.232, 13.465], [-1.523, 7.874, 13.391], [-1.532, 2.654, 13.439], [0.003, 5.233, 13.41], [-7.56, 13.096, 13.417], [1.54, 2.57, 13.471], [-1.509, 11.341, 11.884], [-4.531, 11.342, 11.874], [0.004, 8.725, 11.877], [-3.024, 8.729, 11.884], [1.51, 6.108, 11.893], [-1.511, 6.11, 11.882], [3.022, 3.493, 11.893], [0.006, 3.487, 11.893], [-3.019, 13.959, 11.878], [1.512, 0.87, 11.892], [-4.532, 9.595, 11.884], [-3.022, 12.214, 11.874], [-3.023, 6.978, 11.877], [-1.512, 9.602, 11.884], [-1.509, 4.365, 11.893], [-0.0, 6.982, 11.882], [-0.001, 1.748, 11.893], [1.512, 4.356, 11.893], [-6.044, 12.213, 11.878], [3.026, 1.744, 11.892], [-6.043, 10.468, 10.27], [-4.534, 13.09, 10.266], [-4.533, 7.852, 10.267], [-3.022, 10.47, 10.265], [-3.021, 5.233, 10.267], [-1.512, 7.855, 10.272], [-1.512, 2.619, 10.276], [0.002, 5.233, 10.273], [-0.001, 0.003, 10.272], [1.513, 2.616, 10.276], [-1.511, 11.343, 8.652], [-4.534, 11.343, 8.652], [0.0, 8.725, 8.652], [-3.022, 8.725, 8.652], [1.511, 6.108, 8.652], [-1.511, 6.108, 8.652], [3.022, 3.49, 8.652], [0.0, 3.49, 8.652], [-3.022, 13.96, 8.652], [1.511, 0.872, 8.652], [-4.534, 9.598, 8.652], [-3.022, 12.216, 8.652], [-3.022, 6.98, 8.652], [-1.511, 9.598, 8.652], [-1.511, 4.363, 8.652], [0.0, 6.98, 8.652], [0.0, 1.745, 8.652], [1.511, 4.363, 8.652], [-6.045, 12.216, 8.652], [3.023, 1.745, 8.652], [-6.045, 10.47, 6.996], [-4.534, 13.088, 6.996], [-4.534, 7.853, 6.996], [-3.022, 10.47, 6.996], [-3.022, 5.235, 6.996], [-1.511, 7.853, 6.996], [-1.511, 2.618, 6.996], [0.0, 5.235, 6.996], [0.0, 0.0, 6.996], [1.511, 2.618, 6.996], [-1.511, 11.343, 5.5], [-4.534, 11.343, 5.5], [0.0, 8.725, 5.5], [-3.022, 8.725, 5.5], [1.511, 6.108, 5.5], [-1.511, 6.108, 5.5], [3.022, 3.49, 5.5], [0.0, 3.49, 5.5], [-3.022, 13.96, 5.5], [1.511, 0.872, 5.5], [-4.534, 9.598, 5.5], [-3.022, 12.215, 5.5], [-3.022, 6.98, 5.5], [-1.511, 9.598, 5.5], [-1.511, 4.363, 5.5], [0.0, 6.98, 5.5], [0.0, 1.745, 5.5], [1.511, 4.363, 5.5], [-6.045, 12.215, 5.5], [3.023, 1.745, 5.5], [-4.085, 17.56, 15.963], [-1.636, 13.318, 15.984], [-6.681, 22.056, 15.955], [-1.918, 19.043, 15.987], [0.67, 14.558, 15.941], [-4.363, 23.277, 15.975], [-1.709, 16.125, 15.764], [0.791, 11.749, 15.789], [-4.292, 20.452, 15.769], [-4.033, 14.783, 15.766], [-1.494, 10.43, 15.789], [-6.488, 19.183, 15.767], [-2.422, 14.678, 18.206], [0.094, 10.322, 18.221], [-4.932, 19.027, 18.212], [-0.154, 15.986, 18.214], [2.372, 11.611, 18.215], [-2.677, 20.356, 18.216], [-2.539, 17.506, 18.234], [-0.023, 13.143, 18.229], [-5.062, 21.863, 18.229], [-4.811, 16.194, 18.234], [-2.291, 11.834, 18.229], [-7.323, 20.558, 18.229], [-3.204, 16.035, 20.554], [-0.685, 11.672, 20.554], [-5.723, 20.397, 20.554], [-0.937, 17.343, 20.554], [1.582, 12.981, 20.554], [-3.456, 21.706, 20.554], [-3.33, 18.87, 20.554], [-0.811, 14.508, 20.554], [-5.848, 23.233, 20.554], [-5.597, 17.562, 20.554], [-3.078, 13.199, 20.554], [-8.115, 21.924, 20.554], [-4.019, 17.446, 22.862], [-1.5, 13.084, 22.862], [-6.538, 21.809, 22.862], [-1.752, 18.755, 22.862], [0.767, 14.392, 22.862], [-4.271, 23.118, 22.862], [-1.626, 15.92, 22.862], [0.893, 11.557, 22.862], [-4.145, 20.282, 22.862], [-3.893, 14.611, 22.862], [-1.374, 10.248, 22.862], [-6.412, 18.973, 22.862]]}, "work_of_adhesion_is_capped": "The calculated work to part is larger than the metal's own work of cohesion, so the work of adhesion is the latter. The work to part is the interface's, and a margin of under about 0.1 J/m² doesn't settle which would break first.", "run_times": ["search of a film's placings with PET-MAD (138 atoms): 71 s on 16 vCPUs (AMD EPYC).", "r²SCAN+rVV10 relaxation of a slab, 5 runs (48 to 138 atoms): 51 to 241 s each on 16 vCPUs (AMD EPYC)."]}